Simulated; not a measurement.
{"formula": "Bi4Ge3O12", "space_group": "I-43d", "property": "spin–orbit splittings at the band edges", "method": {"name": "r²SCAN with spin–orbit coupling", "program": "dft", "known_error": "In our tests on 11 semiconductors with no atom heavier than tellurium, r²SCAN's split-off energies were typically 5% under the measured ones (in Carrier and Wei, arXiv:cond-mat/0403409), while its gaps are usually too narrow, and its spin splittings have had only one test against measurement (Sakano et al., arXiv:1205.3005)."}, "notes": ["The bands, and so the gap, were made self-consistent with spin–orbit coupling, with no atom moved.", "Coordinates of k are in the reciprocal axes of the conventional cell.", "The remaining notes are on the crystal's structure and ground state.", "With spin–orbit coupling a gap in r²SCAN is usually too narrow, so it needn't be nearer the real one than the gap without."], "caution": "The crystal's structure or ground state is in some doubt; see the notes after the results.", "values": {"r²SCAN_gap_without_the_coupling_eV": 4.18, "r²SCAN_gap_with_the_coupling_eV": 3.71, "valence_top_at": "near k = (0.98, 0.02, 0)", "conduction_bottom_at": "near k = (0.79, 0.2, 0.2)", "valence_spin_splitting_meV": 0, "conduction_spin_splitting_meV": 33}, "measured": ["Measured: band gap 4.1 eV (eulytite, 298 K, approximate).", "Measured: band gap 4.1 eV (eulytite, 298 K, approximate value)."], "structure": {"cell": {"a": 10.543}, "sites": [["Bi", "16c", 0.0865, 0.0865, 0.0865], ["Ge", "12a", 0.375, 0, 0.25], ["O", "48e", 0.0383, 0.1238, 0.6804]], "relaxed_in": "r²SCAN", "starting_structure": "a measured one from the Crystallography Open Database"}, "ground_state": {"method": "r²SCAN", "program": "dft", "energy_above_hull_meV_per_atom": 0, "magnetic_order": "none"}, "notes_on_the_results": {"notes": ["Without the coupling, neither edge is a threefold level that lies clear of the other bands, so no split-off energy is given.", "Spins at the valence edge: the band's two branches lie within 1 meV of each other. At H the level is fourfold, or nearly, so no one Rashba coefficient describes it.", "Spins at the conduction edge: the band's two branches lie 33 meV apart. The edge is a valley away from the k-points at which time reversal makes them meet, so it has no Rashba coefficient. Of such points the band comes nearest to the edge at N, 110 meV higher, near which its branches part by 2αk, with α of 0.43 eV Å along [1 1 0] and next to nothing across it.", "The remaining notes are on the crystal's structure and ground state.", "The ground state's band edges weren't searched for again with spin–orbit coupling, so its gap with that may be too wide.", "Without spin–orbit coupling, a wide gap in r²SCAN of an oxide of Bi is typically within about 10% of the measured edge of absorption."]}, "run_times": {"this_property": ["r²SCAN+SOC single point with band energies (38 atoms, 3×3×3 k-mesh, with a search for the band edges): 24 min on 16 vCPUs (Intel Xeon)."]}}